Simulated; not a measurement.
{"formula": "ZrAl3", "space_group": "I4/mmm", "property": "Seebeck coefficient against doping and temperature", "of": {"carriers": "holes"}, "method": {"name": "Boltzmann equation at a constant relaxation time, on r²SCAN's bands with spin–orbit coupling", "program": "The DFT code and BoltzTraP2 26.3.1", "known_error": "In our tests on six undoped semimetals at 300 K, it had the wrong sign in four, and missed the measured coefficients by 9 to 177 μV/K. In later tests with the DFT code on ScAs and WSi₂, whose bands overlap by over 1 eV, it had the right signs, and missed their small coefficients by up to 7 μV/K. Our only test on a doped crystal whose bands overlap by over 0.1 eV in r²SCAN was Cu₃SbSe₄, which is really a semiconductor, and there it missed measured coefficients by up to 340 μV/K."}, "notes": ["Each mass is that of one parabolic band with as many holes and the same conductivity or Seebeck coefficient. Those are of the holes alone, and count the undoped crystal's own among them. The Seebeck mass is null where no such band was found.", "The values without an axis are for grains of all orientations side by side.", "While one sign of carrier conducts, the coefficient depends on how the relaxation time changes with energy, and not on its length. The second set of values has scattering in proportion to the density of states, which in doped crystals missed measurements by more, nearly always falling short, and sometimes had the wrong sign. Among undoped semimetals it had the measured sign in CoSi, NbP, NbAs, TaAs and ScAs, but on r²SCAN's bands not in Fe₂VAl.", "Doping only moves the Fermi level in the static crystal's bands, which is crude at 10²¹ per cm³. Phonon drag and polarons are left out, and whether the crystal can be so doped or so heated isn't calculated."], "caution": "Some of these results are doubtful; see the notes after them.", "values": {"seebeck_coefficient_microvolt_per_K": null}, "structure": {"cell": {"a": 4.001, "c": 17.23}, "sites": [["Zr", "4e", 0, 0, 0.1189], ["Al", "4c", 0, 0.5, 0], ["Al", "4d", 0, 0.5, 0.25], ["Al", "4e", 0, 0, 0.3746]], "relaxed_in": "r²SCAN", "starting_structure": "a measured one from the Crystallography Open Database"}, "ground_state": {"method": "r²SCAN", "program": "dft", "energy_above_hull_meV_per_atom": 0, "magnetic_order": "none"}, "notes_on_the_results": {"notes": ["The interpolation puts a band edge 74 meV beyond every calculated level, which is more than our check allows. So the figures are only a guide, and aren't counted as this crystal's values.", "The undoped crystal's own electrons and holes change the coefficient by 10 μV/K or more up to 10²¹ per cm³ at 300 K, up to 10²¹ at 600 K and up to 10²¹ at 900 K, and the second set's often at heavier doping and lower temperature too. Those values, of which some even have their sign reversed, hang on the overlap, and on giving electrons and holes the same relaxation time.", "The bands have an overlap of 2.02 eV, against an overlap of 2.01 eV without spin–orbit coupling. A narrow gap or an overlap can change much with the method, and these results with it.", "Within 0.3 eV of their top, the valence bands have maxima at Γ (one valley), at a point near k = (0.34, 0, 0.99) (4 valleys, 0.03 eV lower) and at a point near k = (0, 0, 0.79) (2 valleys, 0.14 eV lower). Here k is in the reciprocal axes of the conventional cell. Valleys with a barrier of under 15 meV between them count as one.", "BoltzTraP2 interpolated the bands from 697 k-points that symmetry leaves distinct, and misses further points in and around the overlap by about 11 meV.", "If the real crystal has a gap, even HSE06 may leave it too narrow or closed, since the structure was relaxed without one, which can move the bonds that set it.", "The undoped values hang on the overlap, and the coefficient above all on the assumption that electrons and holes have the same relaxation time.", "The highest power factor is sought among the dopings of 10¹⁷ to 10²¹ per cm³ that give the coefficient the carriers' own sign, and leave the Fermi level within 0.5 eV of the overlap. At 300, 600 and 900 K it is still rising at one of those limits. At 300, 600 and 900 K its coefficient is under 100 μV/K in size, so the carriers' own conduction of heat would leave a poor thermoelectric.", "The remaining notes are on the crystal's structure and ground state.", "Only estimates put some other structures of this formula higher, so one may still be lower. They rest on stored DFT results in the DFT code's r²SCAN."]}, "run_times": {"this_property": ["r²SCAN+SOC single point with band energies, 4 runs (8 atoms, 400 k-points): from 9 s (bands at 30 k-points) to 23 s (bands at 257 k-points) on 16 vCPUs (AMD EPYC), summing to 67 s.", "BoltzTraP2, band interpolation and Boltzmann transport (8 atoms, 15 bands, 697 irreducible k-points): 25 s on 4 vCPUs (AMD EPYC).", "BoltzTraP2, band interpolation and search for valleys (8 atoms, 15 bands, 697 irreducible k-points): 19 s on 4 vCPUs (AMD EPYC).", "Together these used 21 vCPU-minutes."]}}